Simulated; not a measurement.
{"material": "K₀.₅Ag₀.₅TaO₃/KNbO₃ on SrTiO₃(001)", "family": "junctions of perovskite oxides", "design": {"substrate": "SrTiO3", "face": "001", "first": "K0.5Ag0.5TaO3", "second": "KNbO3"}, "junction": "K₀.₅Ag₀.₅TaO₃/KNbO₃ on SrTiO₃(001)", "structure": "perovskite", "substrate": "SrTiO₃", "face": "(001)", "method": {"program": "dft", "version": "0.2.0 for most permittivities and relaxations of superlattices", "settings": "PAW at 520 eV. Each layer is relaxed in r²SCAN as a strained bulk crystal. Its band edges are those of a dielectric-dependent hybrid, which is PBE0 with its share of exact exchange set once to the inverse of the layer's electronic permittivity in r²SCAN. r²SCAN adds the shifts from a finer k-mesh and from spin–orbit coupling. The potentials at the atoms of an r²SCAN superlattice line up the two layers, whose middles are held while the interfaces relax, and the barriers are the mean of its two interfaces'."}, "check_against_measurements": {"summary": "The barrier for holes was compared with five measured junctions (Schafranek et al., 2011; Treske et al., 2015; Baniecki et al., 2017; Kim et al., 2019; Hoffmann et al., 2026), which are too few for a verdict. Two of the five are photoemission values that their authors think 0.3 and 0.4 eV too small, and two more junctions were left out since laboratories disagree. Its mean error was 0.58 eV in a value, more than the measured values' mean size of 0.34 eV, and 0.43 eV in a change between two junctions, which beats predicting no change (0.73 eV) only through one of the five. Two barriers calculated as 1.1 eV were measured as 0.16 and 0.30 eV, and one calculated as −0.54 eV as 0.15 eV. HSE06, which hadn't been chosen beforehand, did better on the same five, with 0.37 eV in a value and 0.16 eV in a change. The barrier for electrons did worse than predicting no change, with a mean error of 1.2 eV on six junctions, whose values were derived from valence offsets and gaps, or from tunnelling fits that their authors call underestimates (Kim et al., 2017 and 2019; Cho et al., 2021). Alloys and the gaps are unchecked.", "properties": {"barrier for holes": {"bar": "missed, with too few cases, an error in a change of 0.43 eV, against a bar of 0.35 and 0.73 for predicting no change, and an error in a value of 0.58 eV, against a bar of 0.17", "least_change_taken_as_resolved": "0.75 eV"}}, "failed": {"barrier for electrons": "an error in a change of 0.83 eV, against a bar of 0.13 and 0.27 for predicting no change"}}, "warnings": "An alloy is one small ordered cell, the interfaces are undoped, and the atoms don't vibrate. Whether a layer could be grown, or would relax its strain, separate or take another structure, is untested. Each bulk layer keeps a centre of inversion, so a ferroelectric is calculated unpolarised. The superlattice's free planes can polarise. In five junctions with a titanate, barring their moves in the plane changed the r²SCAN line-up by up to 0.05 eV. Relaxed in the DFT code's r²SCAN, eleven alloys' lattice constants lay from 0.1% below to 0.8% above the interpolated ones, so an alloy's strains can be out by that much. Two B cations in equal amounts are in rock-salt order, whose gap may be far from a random alloy's. The layers share an AO plane at one interface and a BO₂ plane at the other, and the barriers are the mean of the two. Those planes leave no charge even where the cations' valences differ, so any electron gas is left out.", "definitions": "The barrier for electrons is the second layer's conduction edge less the first's, and that for holes is the first's valence edge less the second's. Of the four methods, the last is the result, and the only one that the check against measurements speaks of. The substrate only sets the lattice in the plane. Strain is positive under tension, against a lattice that in an alloy is interpolated linearly between calculated ones.", "barriers_from_the_first_layer_into_the_second_eV": {"r²SCAN": {"electrons": -0.789, "holes": 0.374}, "HSE06": {"electrons": -0.862, "holes": 0.271}, "dielectric-dependent hybrid": {"electrons": -0.881, "holes": 0.25}, "that hybrid with spin–orbit coupling": {"electrons": -0.795, "holes": 0.282}}, "calculated_alignment": "staggered (type II)", "layers": [{"material": "K₀.₅Ag₀.₅TaO₃", "is_an_ordered_model_of_an_alloy": true, "strains_along_the_cell_vectors_in_the_plane_percent": [-1.32, -1.32], "principal_strains_in_the_plane_percent": [-1.32, -1.32], "strain_along_the_growth_percent": 0.89, "mean_bonds_A": {"Ta–O": 1.978}, "mean_B_O_B_angles_degrees": {"in the plane": 167.6, "across the plane": 170.4}, "electronic_permittivity_r2scan": 5.35, "share_of_exact_exchange": 0.187, "orbitals_of_the_edges_r2scan": {"valence": {"O 2p": 0.479, "Ag 4d": 0.52}, "conduction": {"O 2p": 0.009, "Ta 5d": 0.967, "Ag 4d": 0.023}}, "gap_eV": {"r²SCAN": 2.417, "HSE06": 3.485, "dielectric-dependent hybrid": 3.659, "that hybrid with spin–orbit coupling": 3.496}, "structure_before_relaxing_A": {"symbols": ["O", "O", "O", "O", "O", "O", "O", "O", "O", "O", "O", "O", "Ta", "Ta", "Ta", "Ta", "K", "Ag", "K", "Ag"], "cell": [[5.524, 0.0, 0.0], [0.0, 5.524, 0.0], [0.0, 0.0, 7.980465]], "positions": [[1.2429, 1.5191, -0.199506], [4.0049, 1.2429, 0.199506], [1.5191, 4.2811, -0.199506], [4.2811, 4.0049, 0.199506], [0.276208, 0.0, 1.995116], [2.485792, 2.762, 1.995116], [1.2429, 1.5191, 4.189738], [4.0049, 1.2429, 3.790727], [1.5191, 4.2811, 4.189738], [4.2811, 4.0049, 3.790727], [-0.276208, 0.0, 5.985349], [3.038208, 2.762, 5.985349], [0.0, 0.0, 0.0], [2.762, 2.762, 0.0], [0.0, 0.0, 3.990232], [2.762, 2.762, 3.990232], [2.762, 0.0, 1.995116], [0.0, 2.762, 1.995116], [2.762, 0.0, 5.985349], [0.0, 2.762, 5.985349]]}, "structure_after_relaxing_A": {"symbols": ["O", "O", "O", "O", "O", "O", "O", "O", "O", "O", "O", "O", "Ta", "Ta", "Ta", "Ta", "K", "Ag", "K", "Ag"], "cell": [[5.524, 0.0, 0.0], [0.0, 5.524, 0.0], [0.0, 0.0, 7.987172]], "positions": [[1.25953, 1.502472, 7.810759], [4.018122, 1.256121, 0.000107], [1.505878, 4.267879, 7.987065], [4.26447, 4.021528, 0.176414], [0.088741, 0.142979, 1.996793], [2.618862, 2.673316, 1.996793], [1.25953, 1.502472, 4.17], [4.018122, 1.256121, 3.993479], [1.505878, 4.267879, 3.993693], [4.26447, 4.021528, 3.817173], [5.435259, -0.142979, 5.990379], [2.905138, 2.850684, 5.990379], [0.0, 0.0, -0.0], [2.762, 2.762, -0.0], [0.0, 0.0, 3.993586], [2.762, 2.762, 3.993586], [2.783319, -0.021387, 1.996793], [0.015, 2.747021, 1.996793], [2.740681, 0.021387, 5.990379], [-0.015, 2.776979, 5.990379]]}}, {"material": "KNbO₃", "is_an_ordered_model_of_an_alloy": false, "strains_along_the_cell_vectors_in_the_plane_percent": [-2.26, -2.26], "principal_strains_in_the_plane_percent": [-2.26, -2.26], "strain_along_the_growth_percent": 0.91, "mean_bonds_A": {"Nb–O": 1.974}, "mean_B_O_B_angles_degrees": {"in the plane": 179.7, "across the plane": 179.9}, "electronic_permittivity_r2scan": 5.63, "share_of_exact_exchange": 0.178, "orbitals_of_the_edges_r2scan": {"valence": {"O 2p": 0.999}, "conduction": {"Nb 4d": 1.0}}, "gap_eV": {"r²SCAN": 2.002, "HSE06": 2.894, "dielectric-dependent hybrid": 3.028, "that hybrid with spin–orbit coupling": 2.983}, "structure_before_relaxing_A": {"symbols": ["O", "O", "O", "O", "O", "O", "O", "O", "O", "O", "O", "O", "Nb", "Nb", "Nb", "Nb", "K", "K", "K", "K"], "cell": [[5.524, 0.0, 0.0], [0.0, 5.524, 0.0], [0.0, 0.0, 8.102603]], "positions": [[1.2429, 1.5191, -0.202594], [4.0049, 1.2429, 0.202594], [1.5191, 4.2811, -0.202594], [4.2811, 4.0049, 0.202594], [0.276161, 0.0, 2.025651], [2.485839, 2.762, 2.025651], [1.2429, 1.5191, 4.253895], [4.0049, 1.2429, 3.848708], [1.5191, 4.2811, 4.253895], [4.2811, 4.0049, 3.848708], [-0.276161, 0.0, 6.076952], [3.038161, 2.762, 6.076952], [0.0, 0.0, 0.0], [2.762, 2.762, 0.0], [0.0, 0.0, 4.051302], [2.762, 2.762, 4.051302], [2.762, 0.0, 2.025651], [0.0, 2.762, 2.025651], [2.762, 0.0, 6.076952], [0.0, 2.762, 6.076952]]}, "structure_after_relaxing_A": {"symbols": ["O", "O", "O", "O", "O", "O", "O", "O", "O", "O", "O", "O", "Nb", "Nb", "Nb", "Nb", "K", "K", "K", "K"], "cell": [[5.524, 0.0, 0.0], [0.0, 5.524, 0.0], [0.0, 0.0, 8.064634]], "positions": [[1.378053, 1.383935, 8.0637], [4.140053, 1.378065, 0.000934], [1.383947, 4.145935, 8.0637], [4.145947, 4.140065, 0.000934], [0.001094, 0.00026, 2.016159], [2.760906, 2.76226, 2.016159], [1.378053, 1.383935, 4.033251], [4.140053, 1.378065, 4.031383], [1.383947, 4.145935, 4.033251], [4.145947, 4.140065, 4.031383], [5.522906, -0.00026, 6.048476], [2.763094, 2.76174, 6.048476], [0.0, -0.0, 0.0], [2.762, 2.762, 0.0], [0.0, -0.0, 4.032317], [2.762, 2.762, 4.032317], [2.762119, 2.6e-05, 2.016159], [-0.000119, 2.762026, 2.016159], [2.761881, -2.6e-05, 6.048476], [0.000119, 2.761974, 6.048476]]}}], "superlattice": {"thicknesses_A": {"K₀.₅Ag₀.₅TaO₃": 22.0, "KNbO₃": 26.2}, "atoms_held": [1, 3, 6, 8, 11, 14, 17, 20, 23, 26, 29, 31, 34, 36, 39, 42, 45, 48, 51, 53, 56, 59, 63, 66, 70, 73, 76, 79, 82, 85, 89, 92, 95, 98, 102, 105, 108, 111, 115, 118], "structure_before_relaxing_A": {"symbols": ["O", "O", "O", "O", "O", "O", "O", "O", "O", "O", "O", "O", "O", "O", "O", "O", "O", "O", "O", "O", "O", "O", "O", "O", "O", "O", "O", "O", "O", "O", "O", "O", "O", "Ta", "Ta", "Ta", "Ta", "Ta", "Ta", "Ta", "Ta", "Ta", "Ta", "Ta", "K", "K", "K", "Ag", "Ag", "Ag", "K", "K", "Ag", "Ag", "Ag", "O", "O", "O", "O", "O", "O", "O", "O", "O", "O", "O", "O", "O", "O", "O", "O", "O", "O", "O", "O", "O", "O", "O", "O", "O", "O", "O", "O", "O", "O", "O", "O", "O", "O", "O", "O", "O", "O", "O", "Nb", "Nb", "Nb", "Nb", "Nb", "Nb", "Nb", "Nb", "Nb", "Nb", "Nb", "Nb", "Nb", "K", "K", "K", "K", "K", "K", "K", "K", "K", "K", "K", "K", "K"], "cell": [[5.524, 0.0, 0.0], [0.0, 5.524, 0.0], [0.0, 0.0, 48.174784]], "positions": [[1.25953, 1.502472, 47.99837], [1.25953, 1.502472, 7.810759], [1.25953, 1.502472, 15.797931], [4.018122, 1.256121, 7.987279], [4.018122, 1.256121, 15.974451], [1.505878, 4.267879, 48.174676], [1.505878, 4.267879, 7.987065], [1.505878, 4.267879, 15.974237], [4.26447, 4.021528, 8.163586], [4.26447, 4.021528, 16.150758], [0.088741, 0.142979, 1.996793], [0.088741, 0.142979, 9.983965], [0.088741, 0.142979, 17.971137], [2.618862, 2.673316, 1.996793], [2.618862, 2.673316, 9.983965], [2.618862, 2.673316, 17.971137], [1.25953, 1.502472, 4.17], [1.25953, 1.502472, 12.157172], [1.25953, 1.502472, 20.144344], [4.018122, 1.256121, 3.993479], [4.018122, 1.256121, 11.980651], [4.018122, 1.256121, 19.967823], [1.505878, 4.267879, 3.993693], [1.505878, 4.267879, 11.980865], [1.505878, 4.267879, 19.968037], [4.26447, 4.021528, 3.817173], [4.26447, 4.021528, 11.804345], [4.26447, 4.021528, 19.791517], [5.435259, 5.381021, 5.990379], [5.435259, 5.381021, 13.977551], [2.905138, 2.850684, 5.990379], [2.905138, 2.850684, 13.977551], [2.905138, 2.850684, 21.964723], [0.0, 0.0, -0.0], [0.0, 0.0, 7.987172], [0.0, 0.0, 15.974344], [2.762, 2.762, 7.987172], [2.762, 2.762, 15.974344], [0.0, 0.0, 3.993586], [0.0, 0.0, 11.980758], [0.0, 0.0, 19.96793], [2.762, 2.762, 3.993586], [2.762, 2.762, 11.980758], [2.762, 2.762, 19.96793], [2.783319, 5.502613, 1.996793], [2.783319, 5.502613, 9.983965], [2.783319, 5.502613, 17.971137], [0.015, 2.747021, 1.996793], [0.015, 2.747021, 9.983965], [0.015, 2.747021, 17.971137], [2.740681, 0.021387, 5.990379], [2.740681, 0.021387, 13.977551], [5.509, 2.776979, 5.990379], [5.509, 2.776979, 13.977551], [5.509, 2.776979, 21.964723], [1.378053, 1.383935, 23.979947], [1.378053, 1.383935, 32.044581], [1.378053, 1.383935, 40.109215], [4.140053, 1.378065, 23.981815], [4.140053, 1.378065, 32.046449], [4.140053, 1.378065, 40.111083], [4.140053, 1.378065, 0.000934], [1.383947, 4.145935, 23.979947], [1.383947, 4.145935, 32.044581], [1.383947, 4.145935, 40.109215], [4.145947, 4.140065, 23.981815], [4.145947, 4.140065, 32.046449], [4.145947, 4.140065, 40.111083], [4.145947, 4.140065, 0.000934], [0.001094, 0.00026, 25.99704], [0.001094, 0.00026, 34.061674], [0.001094, 0.00026, 42.126308], [2.760906, 2.76226, 25.99704], [2.760906, 2.76226, 34.061674], [2.760906, 2.76226, 42.126308], [1.378053, 1.383935, 28.014132], [1.378053, 1.383935, 36.078766], [1.378053, 1.383935, 44.1434], [4.140053, 1.378065, 28.012264], [4.140053, 1.378065, 36.076898], [4.140053, 1.378065, 44.141532], [1.383947, 4.145935, 28.014132], [1.383947, 4.145935, 36.078766], [1.383947, 4.145935, 44.1434], [4.145947, 4.140065, 28.012264], [4.145947, 4.140065, 36.076898], [4.145947, 4.140065, 44.141532], [5.522906, 5.52374, 21.964723], [5.522906, 5.52374, 30.029357], [5.522906, 5.52374, 38.093991], [5.522906, 5.52374, 46.158625], [2.763094, 2.76174, 30.029357], [2.763094, 2.76174, 38.093991], [2.763094, 2.76174, 46.158625], [0.0, 0.0, 23.980881], [0.0, 0.0, 32.045515], [0.0, 0.0, 40.110149], [2.762, 2.762, 23.980881], [2.762, 2.762, 32.045515], [2.762, 2.762, 40.110149], [2.762, 2.762, -0.0], [0.0, 0.0, 28.013198], [0.0, 0.0, 36.077832], [0.0, 0.0, 44.142466], [2.762, 2.762, 28.013198], [2.762, 2.762, 36.077832], [2.762, 2.762, 44.142466], [2.762119, 2.6e-05, 25.99704], [2.762119, 2.6e-05, 34.061674], [2.762119, 2.6e-05, 42.126308], [5.523881, 2.762026, 25.99704], [5.523881, 2.762026, 34.061674], [5.523881, 2.762026, 42.126308], [2.761881, 5.523974, 21.964723], [2.761881, 5.523974, 30.029357], [2.761881, 5.523974, 38.093991], [2.761881, 5.523974, 46.158625], [0.000119, 2.761974, 30.029357], [0.000119, 2.761974, 38.093991], [0.000119, 2.761974, 46.158625]]}, "structure_after_relaxing_A": {"symbols": ["O", "O", "O", "O", "O", "O", "O", "O", "O", "O", "O", "O", "O", "O", "O", "O", "O", "O", "O", "O", "O", "O", "O", "O", "O", "O", "O", "O", "O", "O", "O", "O", "O", "Ta", "Ta", "Ta", "Ta", "Ta", "Ta", "Ta", "Ta", "Ta", "Ta", "Ta", "K", "K", "K", "Ag", "Ag", "Ag", "K", "K", "Ag", "Ag", "Ag", "O", "O", "O", "O", "O", "O", "O", "O", "O", "O", "O", "O", "O", "O", "O", "O", "O", "O", "O", "O", "O", "O", "O", "O", "O", "O", "O", "O", "O", "O", "O", "O", "O", "O", "O", "O", "O", "O", "O", "Nb", "Nb", "Nb", "Nb", "Nb", "Nb", "Nb", "Nb", "Nb", "Nb", "Nb", "Nb", "Nb", "K", "K", "K", "K", "K", "K", "K", "K", "K", "K", "K", "K", "K"], "cell": [[5.524, 0.0, 0.0], [0.0, 5.524, 0.0], [0.0, 0.0, 48.174784]], "positions": [[1.374344, 1.39361, 48.105694], [1.25953, 1.502472, 7.810759], [1.260089, 1.502396, 15.807438], [4.018122, 1.256121, 7.987279], [4.017888, 1.253947, 15.974044], [1.432158, 4.179741, 48.149312], [1.505878, 4.267879, 7.987065], [1.5085, 4.268601, 15.974353], [4.26447, 4.021528, 8.163586], [4.268664, 4.017957, 16.143892], [0.057165, 0.088227, 1.993577], [0.088741, 0.142979, 9.983965], [0.07816, 0.129321, 17.972726], [2.672552, 2.707078, 1.999951], [2.618862, 2.673316, 9.983965], [2.634842, 2.684447, 17.972966], [1.255688, 1.50618, 4.134129], [1.25953, 1.502472, 12.157172], [1.243076, 1.520145, 20.110985], [4.012324, 1.24332, 3.989148], [4.018122, 1.256121, 11.980651], [4.006563, 1.249024, 19.977182], [1.519424, 4.274739, 3.990377], [1.505878, 4.267879, 11.980865], [1.513992, 4.280837, 19.975436], [4.28254, 4.003904, 3.850269], [4.26447, 4.021528, 11.804345], [4.270053, 4.017023, 19.834355], [5.443413, 5.390179, 5.990101], [5.435259, 5.381021, 13.977551], [2.896651, 2.84277, 5.991939], [2.905138, 2.850684, 13.977551], [2.851582, 2.819929, 21.970527], [-0.0034, 0.001809, -0.009012], [0.0, 0.0, 7.987172], [-0.000371, -0.001038, 15.974724], [2.762, 2.762, 7.987172], [2.76333, 2.76267, 15.975336], [-0.004805, -0.002152, 3.992199], [0.0, 0.0, 11.980758], [0.00642, -0.002209, 19.971477], [2.762509, 2.766307, 3.994933], [2.762, 2.762, 11.980758], [2.76206, 2.754947, 19.973008], [2.775032, 5.510679, 1.969243], [2.783319, 5.502613, 9.983965], [2.784567, 5.502372, 17.974348], [0.006941, 2.747361, 1.990019], [0.015, 2.747021, 9.983965], [0.013428, 2.74811, 17.974388], [2.740496, 0.022141, 5.989569], [2.740681, 0.021387, 13.977551], [5.511014, 2.773721, 5.990322], [5.509, 2.776979, 13.977551], [5.50595, 2.758013, 21.975326], [1.277071, 1.496442, 23.885871], [1.378053, 1.383935, 32.044581], [1.410308, 1.367006, 40.106359], [4.08281, 1.349152, 24.001713], [4.140053, 1.378065, 32.046449], [4.174929, 1.39705, 40.110165], [4.11913, 1.34595, -0.022966], [1.448829, 4.239671, 24.007798], [1.383947, 4.145935, 32.044581], [1.411806, 4.159593, 40.109047], [4.161553, 4.13461, 24.037712], [4.145947, 4.140065, 32.046449], [4.172926, 4.130258, 40.113287], [4.203192, 4.086575, 0.066825], [0.022174, 0.023077, 25.995403], [0.001094, 0.00026, 34.061674], [0.006057, 0.004528, 42.127122], [2.735244, 2.736694, 25.993389], [2.760906, 2.76226, 34.061674], [2.757973, 2.757717, 42.122808], [1.402366, 1.343577, 28.028752], [1.378053, 1.383935, 36.078766], [1.354103, 1.393071, 44.156598], [4.133674, 1.354732, 28.013642], [4.140053, 1.378065, 36.076898], [4.117589, 1.369614, 44.138784], [1.359895, 4.105053, 28.013454], [1.383947, 4.145935, 36.078766], [1.348473, 4.125207, 44.139402], [4.152495, 4.115964, 27.992922], [4.145947, 4.140065, 36.076898], [4.11053, 4.162393, 44.12405], [5.47133, 5.438155, 21.97018], [5.519872, 5.516076, 30.029302], [5.522906, 5.52374, 38.093991], [5.502084, 5.502868, 46.160491], [2.766282, 2.762027, 30.028301], [2.763094, 2.76174, 38.093991], [2.781128, 2.782892, 46.151414], [0.007023, -0.055471, 23.977115], [0.0, 0.0, 32.045515], [-0.043028, -0.001714, 40.10626], [2.768656, 2.71567, 23.976949], [2.762, 2.762, 32.045515], [2.718218, 2.75967, 40.113035], [2.748646, 2.756634, -0.002347], [0.003963, 0.046143, 28.011234], [0.0, 0.0, 36.077832], [0.046261, -0.003689, 44.135569], [2.76199, 2.805052, 28.012089], [2.762, 2.762, 36.077832], [2.810672, 2.76111, 44.145305], [2.769058, -0.004428, 26.007964], [2.762119, 2.6e-05, 34.061674], [2.763743, -0.000545, 42.123475], [5.52148, 2.760847, 25.993304], [5.523881, 2.762026, 34.061674], [5.525196, 2.761157, 42.124564], [2.752834, 5.528721, 21.99948], [2.763316, 5.530405, 30.031778], [2.761881, 5.523974, 38.093991], [2.768872, 5.524316, 46.145744], [0.000226, 2.768942, 30.0307], [0.000119, 2.761974, 38.093991], [0.007817, 2.759887, 46.155259]]}}, "run_times": ["r²SCAN relaxation of a strained layer in the DFT code, 4 runs (20 atoms): 18 to 45 s each on 16 vCPUs (AMD EPYC).", "r²SCAN bands and permittivity of a strained layer in the DFT code, 2 runs (20 atoms): 104 to 114 s each on 16 vCPUs (AMD EPYC, Intel Xeon).", "r²SCAN, HSE06, dielectric-dependent hybrid and spin–orbit levels of a strained layer in the DFT code, 2 runs (20 atoms): 95 to 104 s each on 16 vCPUs (AMD EPYC).", "r²SCAN relaxation of the superlattice (120 atoms): 209 s on 16 vCPUs (AMD EPYC)."]}